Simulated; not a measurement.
{"fragment": "Si3H8", "formula": "Si3H8", "face": "NbSi₂(10-12)", "about": "Part of a network of reactions for the thermal atomic layer deposition of NbSi2 on itself. The slab was cut from the crystal at rev-vdW-DF2's lattice (a = 4.810, c = 6.607 Å), and is 7.6 Å thick, with its lowest 52% of atoms held and Si outermost. In rev-vdW-DF2 it had the lowest surface energy, by only 1 to 3%, of 24 endings of 6 low-index faces that aren't polar, each in its smallest cell, at chemical potentials midway between those of the film's equilibria with its two neighbouring solids. In rev-vdW-DF2's tests of this slab with Cl, CO and an adatom, a finer k-mesh than the energies' moved an energy of adsorption by up to 0.006 eV (0.5%), a wider cell (where the site was the same) by 0.01 eV (1.0%), and more held layers by 0.03 eV (2.5%), where the percentages are of those energies' mean size.", "method": "Plane-wave PAW DFT. rev-vdW-DF2 made the structures and vibrations, from starts that learned potentials proposed, and r²SCAN+rVV10, optB88-vdW and RPBE are single points on those structures. optB88-vdW is close kin to rev-vdW-DF2, so their agreement shows little, and RPBE has no dispersion, so it binds large fragments too weakly. A star marks what is adsorbed. Each fragment is alone in its cell on a clean face, where a film that grows is crowded and rough. Energies are electronic, with no zero-point energy unless they say so. The slab is Nb27Si60, with its lowest 45 atoms held, in a cell of 1.53 nm² by 25 Å, with a dipole correction. Its k-mesh is 2×2 shifted for structures and 3×3 shifted for energies, which are extrapolated from a Gaussian smearing of 0.2 eV. Each energy had a search for lower electronic states. rev-vdW-DF2's also tested for a magnet, and the other methods have spin only where it found one. Free molecules and solids were relaxed in rev-vdW-DF2 too, in cells and meshes of their own, and each method has one cutoff for them and the slab. Atoms count as bonded within 1.22 times the sum of their covalent radii plus 0.1 Å, and hollows of different stacking aren't told apart. Wavenumbers are with the slab held still, so by the reduced mass the stretch of a bond to one of its atoms is too low, by up to about half where that atom is much the lighter.", "search": "The learned potential PET-MAD relaxed 112 starts, which were made by bringing the free molecule down onto the face, and as that could put its centre on the slab, 48 more that were docked. It then tried 64 changes to the lowest. Another learned potential relaxed 144 more starts. DFT relaxed 5 of the proposed structures.", "known_errors": ["Against 9 binding energies of H, O and small molecules on Ru, Rh and Ir, derived from measurements, the mean absolute error was 0.33 eV (29% of the mean size) in rev-vdW-DF2, 0.49 (43%) in r²SCAN+rVV10, 0.33 (29%) in optB88-vdW and 0.29 (25%) in RPBE. In rev-vdW-DF2, all of them were too strong. RPBE's error is mostly that of NH₃ and two alkanes, which it binds too weakly or not at all. In rev-vdW-DF2, 7 differences between them of over 0.2 eV (0.61 on average) were 25% off, and 100% had the right sign. So rev-vdW-DF2 missed our pass mark (0.2 eV and 25%, with differences under 50% off and 85% right in sign). Trends between faces are barely tested. No measured case had a halogen, a precursor or a large ligand, or was on Mo or a compound.", "A random 75 early fragments were searched again, about three times as hard and from another seed. In rev-vdW-DF2 that found a state over 0.1 eV lower (3% of a mean formation energy) in 6 of them, by at most 0.8 eV. The larger ones among them had had about 50 to 65 starts on PET-MAD, where later ones have 112."], "first_starts_that_became_something_else_on_PET-MAD": {"SiH3SiH2SiH2* + H*": 17, "SiH3SiHSiH3* + H*": 13, "SiH3SiH* + SiH3* + H*": 2, "SiH2SiH2SiH2* + 2 H*": 1}, "adsorption_energy_eV": {"reaction": "Si3H8(g) → Si3H8*", "rev-vdW-DF2": -1.53, "r²SCAN+rVV10": -1.59, "optB88-vdW": -1.12, "RPBE": -0.16, "range": "1.43 eV, 130% of their mean size (0.47 eV without RPBE)", "signs": "agree"}, "formation_energy_eV": {"reaction": "3 SiH4(g) → Si3H8* + 2 H2(g)", "rev-vdW-DF2": -1.37, "r²SCAN+rVV10": -1.41, "optB88-vdW": -0.92, "RPBE": 0.04, "range": "1.45 eV, 155% of their mean size (0.49 eV without RPBE)", "signs": "differ, but only by RPBE's"}, "desorption": {"about": "Whole, by detailed balance with an ideal gas, assuming that every collision sticks with no barrier, on 15 sites a nm². It may react sooner. The adsorbate's atoms vibrate harmonically on a rigid slab, with imaginary modes and those under 50 cm⁻¹ raised to that, which understates the entropy of what is loosely bound.", "°C": [200, 300, 400], "rev-vdW-DF2_zero_point_change_on_adsorbing_eV": -0.07, "free_energy_of_adsorption_at_10_Pa_eV": {"rev-vdW-DF2": [-0.13, 0.18, 0.49], "r²SCAN+rVV10": [-0.19, 0.12, 0.42], "optB88-vdW": [0.28, 0.59, 0.89]}, "log10_rate_constant_per_s": {"rev-vdW-DF2": [2.6, 5.5, 7.5], "r²SCAN+rVV10": [1.9, 4.9, 7.0], "optB88-vdW": [6.9, 9.1, 10.5], "range": [5.0, 4.2, 3.5]}, "unbound_at_this_structure_or_too_weakly_bound_for_a_rate_in": ["RPBE"]}, "in_rev-vdW-DF2": {"bonded": "Si to 2 Nb and 1 Si (×2); H to 1 Nb (×4); Si to 1 Si", "bonds_to_the_slab_Å": {"Si1–Si(s)": [2.52], "Si1–Nb(s)": [2.66, 2.76], "H2–Nb(s)": [1.89], "H3–Nb(s)": [1.97], "Si5–Si(s)": [2.79], "Si8–Nb(s)": [2.68, 2.76], "Si8–Si(s)": [2.75], "H9–Nb(s)": [1.9], "H11–Nb(s)": [1.93]}, "own_bonds_Å": {"Si1–H2": 1.73, "Si1–H3": 1.66, "Si1–H4": 1.5, "Si1–Si5": 2.47, "Si5–H6": 1.51, "Si5–H7": 1.5, "Si5–Si8": 2.42, "Si8–H9": 1.7, "Si8–H10": 1.51, "Si8–H11": 1.69}, "bader_charge_e": -0.92, "bader_charges_e": {"Si1": 1.28, "Si5": 1.17, "Si8": 1.3}, "work_function_eV": {"clean": 4.98, "with_it": 4.75}, "d_band_centre_of_the_bonded_atoms_when_clean_eV": 0.62, "largest_move_of_a_slab_atom_Å": 0.2, "wavenumbers_cm-1": "86 104 123 153 154 229 256 316 361 373 441 467 496 527 546 590 608 623 691 695 855 951 1099 1162 1238 1305 1355 1433 1441 2053 2058 2066 2100", "poses_and_their_eV_above_it_on_the_structures_mesh": [["Si to 2 Nb and 1 Si (×2); H to 1 Nb (×4); Si to 1 Si", 0.0], ["Si to 2 Nb and 2 Si; H to 1 Nb (×2); Si to 1 Nb and 2 Si; Si to 1 Nb and 1 Si; H to 1 Si", 0.14], ["Si to 1 Nb; H to 1 Nb (×3); Si to 2 Nb and 1 Si", 0.29]], "structure_Å": "Si1 0.00 0.00 1.26; H2 -0.79 1.44 0.71; H3 0.93 -1.37 1.28; H4 -1.01 -0.40 2.30; Si5 1.44 1.69 2.33; H6 0.32 2.43 3.00; H7 2.32 1.07 3.39; Si8 3.04 3.17 1.29; H9 4.24 1.98 1.20; H10 3.76 3.82 2.44; H11 2.33 4.63 0.83; Nb(s) -0.46 1.09 -1.12; Nb(s) 0.91 -1.78 -0.65; Si(s) 1.98 0.60 -0.18; Nb(s) 2.78 4.63 -1.05; Nb(s) 4.20 1.79 -0.70; Si(s) 5.22 4.23 0.00"}, "doubts": ["Some of these results are doubtful; see the notes after them."], "notes_on_the_results": {"doubts": ["In DFT 2 of its 5 starts didn't stay whole, and the lowest of those became SiH3SiH2* + SiH2* + H*, so this minimum may be a high and short-lived one, whose energy is no guide to how strongly the face binds it."]}, "run_times": ["a search for a fragment's poses with the learned potential PET-MAD (98 atoms): 1,390 s on 16 vCPUs (AMD EPYC).", "relaxations with a learned potential, and not DFT (98 atoms): 15 s on one shared H100.", "rev-vdW-DF2 relaxation of a slab, 6 runs (87 to 98 atoms): 33 to 236 s each on 16 vCPUs (AMD EPYC).", "rev-vdW-DF2 single point on a slab, with a search for lower electronic states, 3 runs (87 to 98 atoms): 16 to 535 s each on 16 vCPUs (AMD EPYC, Intel Xeon).", "r²SCAN+rVV10 single point on a slab, with a search for lower electronic states, 2 runs (87 to 98 atoms): 89 to 199 s each on 16 vCPUs (AMD EPYC).", "optB88-vdW single point on a slab, with a search for lower electronic states, 2 runs (87 to 98 atoms): 48 to 97 s each on 16 vCPUs (AMD EPYC).", "RPBE single point on a slab, with a search for lower electronic states, 2 runs (87 to 98 atoms): 24 to 50 s each on 16 vCPUs (AMD EPYC).", "rev-vdW-DF2 force constants of an adsorbate by finite differences in the DFT code, 2 runs (98 atoms): 483 to 532 s each on 16 vCPUs (AMD EPYC)."]}